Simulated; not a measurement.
{"formula": "C14H17NO3S", "space_group": "P2_1", "property": "electric field gradients and quadrupole couplings", "method": {"name": "r²SCAN+rVV10", "program": "dft", "known_error": "In our tests on 74 crystals, 83 quadrupole couplings of various elements lay typically 10% from the measured ones, and within 25% four times in five, though small ones can be far off."}, "notes": ["The gradients are for atoms at rest. Vzz is the tensor's principal value of largest size. A coupling is the size of eQVzz/h, for the isotope's tabulated quadrupole moment Q (Stone, IAEA, INDC(NDS)-0833, 2021). A site's number counts its element's sites in the structure's order.", "Our tests had no ²H, and no ¹⁴N in a molecule. Where water or a CH₃, NH₃ or NH₄ group turns, a measured coupling is an average, and can be far smaller.", "The remaining notes are on the crystal's structure and ground state.", "In a crystal of molecules, the gap in r²SCAN+rVV10 was typically 35 to 45% narrower than by G₀W₀ in our tests."], "structure": {"cell": {"a": 5.592, "b": 8.842, "c": 13.007, "beta": 97.5}, "sites": [["C", "2a", 0.0373, 0, 0.227], ["C", "2a", 0.1053, 0.1832, 0.0976], ["C", "2a", 0.1273, 0.66, 0.9538], ["C", "2a", 0.1954, 0.4756, 0.8223], ["C", "2a", 0.1883, 0.1038, 0.1872], ["C", "2a", 0.215, 0.7468, 0.0503], ["C", "2a", 0.2247, 0.0016, 0.8192], ["C", "2a", 0.275, 0.555, 0.9125], ["C", "2a", 0.273, 0.8092, 0.68], ["C", "2a", 0.3226, 0.4583, 0.3721], ["C", "2a", 0.35, 0.9419, 0.7326], ["C", "2a", 0.4013, 0.3252, 0.4214], ["C", "2a", 0.396, 0.75, 0.603], ["C", "2a", 0.4481, 0.5161, 0.2955], ["H", "2a", 0.0379, 0.9633, 0.8124], ["H", "2a", 0.1156, 0.7505, 0.7003], ["H", "2a", 0.1268, 0.334, 0.5132], ["H", "2a", 0.1369, 0.7028, 0.117], ["H", "2a", 0.1611, 0.8654, 0.0425], ["H", "2a", 0.1652, 0.5173, 0.3922], ["H", "2a", 0.2222, 0.2656, 0.0672], ["H", "2a", 0.2262, 0.1249, 0.82], ["H", "2a", 0.2078, 0.1566, 0.4854], ["H", "2a", 0.3136, 0.397, 0.7894], ["H", "2a", 0.3153, 0.9614, 0.8939], ["H", "2a", 0.3693, 0.1218, 0.2261], ["H", "2a", 0.3359, 0.6457, 0.564], ["H", "2a", 0.3824, 0.2692, 0.5726], ["H", "2a", 0.4109, 0.7409, 0.0683], ["H", "2a", 0.3873, 0.6212, 0.258], ["H", "2a", 0.457, 0.5368, 0.9507], ["O", "2a", 0.0166, 0.7545, 0.3343], ["O", "2a", 0.0698, 0.9898, 0.4293], ["O", "2a", 0.4022, 0.8897, 0.3446], ["N", "2a", 0.271, 0.2657, 0.5026], ["S", "2a", 0.1405, 0.8995, 0.3419]], "relaxed_in": "r²SCAN+rVV10", "starting_structure": "a measured one from the Crystallography Open Database"}, "values": {"sites": {"C1": {"Vzz_1e21_V_per_m2": -2.02, "asymmetry": 0.45}, "C2": {"Vzz_1e21_V_per_m2": 2.61, "asymmetry": 0.22}, "C3": {"Vzz_1e21_V_per_m2": 3.31, "asymmetry": 0.24}, "C4": {"Vzz_1e21_V_per_m2": 3.17, "asymmetry": 0.14}, "C5": {"Vzz_1e21_V_per_m2": 3.21, "asymmetry": 0.17}, "C6": {"Vzz_1e21_V_per_m2": 0.72, "asymmetry": 0.19}, "C7": {"Vzz_1e21_V_per_m2": 0.72, "asymmetry": 0.66}, "C8": {"Vzz_1e21_V_per_m2": 2.67, "asymmetry": 0.17}, "C9": {"Vzz_1e21_V_per_m2": 2.81, "asymmetry": 0.03}, "C10": {"Vzz_1e21_V_per_m2": 2.94, "asymmetry": 0.18}, "C11": {"Vzz_1e21_V_per_m2": 3.17, "asymmetry": 0.26}, "C12": {"Vzz_1e21_V_per_m2": -3.1, "asymmetry": 0.63}, "C13": {"Vzz_1e21_V_per_m2": 2.74, "asymmetry": 0.17}, "C14": {"Vzz_1e21_V_per_m2": 2.9, "asymmetry": 0.04}, "H1": {"Vzz_1e21_V_per_m2": 2.8, "asymmetry": 0.04, "isotope": "2H", "quadrupole_coupling_size_MHz": 0.193, "highest_NQR_line_MHz": 0.147}, "H2": {"Vzz_1e21_V_per_m2": 2.86, "asymmetry": 0.06, "isotope": "2H", "quadrupole_coupling_size_MHz": 0.197, "highest_NQR_line_MHz": 0.151}, "H3": {"Vzz_1e21_V_per_m2": 2.81, "asymmetry": 0.04, "isotope": "2H", "quadrupole_coupling_size_MHz": 0.194, "highest_NQR_line_MHz": 0.148}, "H4": {"Vzz_1e21_V_per_m2": 2.76, "asymmetry": 0.03, "isotope": "2H", "quadrupole_coupling_size_MHz": 0.191, "highest_NQR_line_MHz": 0.144}, "H5": {"Vzz_1e21_V_per_m2": 2.78, "asymmetry": 0.03, "isotope": "2H", "quadrupole_coupling_size_MHz": 0.192, "highest_NQR_line_MHz": 0.145}, "H6": {"Vzz_1e21_V_per_m2": 2.79, "asymmetry": 0.05, "isotope": "2H", "quadrupole_coupling_size_MHz": 0.193, "highest_NQR_line_MHz": 0.147}, "H7": {"Vzz_1e21_V_per_m2": 2.85, "asymmetry": 0.06, "isotope": "2H", "quadrupole_coupling_size_MHz": 0.197, "highest_NQR_line_MHz": 0.151}, "H8": {"Vzz_1e21_V_per_m2": 2.81, "asymmetry": 0.05, "isotope": "2H", "quadrupole_coupling_size_MHz": 0.194, "highest_NQR_line_MHz": 0.148}, "H9": {"Vzz_1e21_V_per_m2": 2.46, "asymmetry": 0.04, "isotope": "2H", "quadrupole_coupling_size_MHz": 0.17, "highest_NQR_line_MHz": 0.129}, "H10": {"Vzz_1e21_V_per_m2": 2.8, "asymmetry": 0.06, "isotope": "2H", "quadrupole_coupling_size_MHz": 0.194, "highest_NQR_line_MHz": 0.148}, "H11": {"Vzz_1e21_V_per_m2": 2.82, "asymmetry": 0.02, "isotope": "2H", "quadrupole_coupling_size_MHz": 0.195, "highest_NQR_line_MHz": 0.147}, "H12": {"Vzz_1e21_V_per_m2": 2.83, "asymmetry": 0.05, "isotope": "2H", "quadrupole_coupling_size_MHz": 0.196, "highest_NQR_line_MHz": 0.149}, "H13": {"Vzz_1e21_V_per_m2": 2.85, "asymmetry": 0.07, "isotope": "2H", "quadrupole_coupling_size_MHz": 0.197, "highest_NQR_line_MHz": 0.151}, "H14": {"Vzz_1e21_V_per_m2": 2.75, "asymmetry": 0.04, "isotope": "2H", "quadrupole_coupling_size_MHz": 0.19, "highest_NQR_line_MHz": 0.145}, "H15": {"Vzz_1e21_V_per_m2": 2.81, "asymmetry": 0.04, "isotope": "2H", "quadrupole_coupling_size_MHz": 0.194, "highest_NQR_line_MHz": 0.147}, "H16": {"Vzz_1e21_V_per_m2": 2.87, "asymmetry": 0.06, "isotope": "2H", "quadrupole_coupling_size_MHz": 0.198, "highest_NQR_line_MHz": 0.152}, "H17": {"Vzz_1e21_V_per_m2": 2.87, "asymmetry": 0.07, "isotope": "2H", "quadrupole_coupling_size_MHz": 0.199, "highest_NQR_line_MHz": 0.152}, "O1": {"Vzz_1e21_V_per_m2": 12.0, "asymmetry": 0.14, "isotope": "17O", "quadrupole_coupling_size_MHz": 7.4, "highest_NQR_line_MHz": 2.21}, "O2": {"Vzz_1e21_V_per_m2": 12.5, "asymmetry": 0.11, "isotope": "17O", "quadrupole_coupling_size_MHz": 7.75, "highest_NQR_line_MHz": 2.32}, "O3": {"Vzz_1e21_V_per_m2": 12.2, "asymmetry": 0.13, "isotope": "17O", "quadrupole_coupling_size_MHz": 7.54, "highest_NQR_line_MHz": 2.25}, "N": {"Vzz_1e21_V_per_m2": 2.34, "asymmetry": 0.09, "Vzz_axis": "towards a neighbouring C", "isotope": "14N", "quadrupole_coupling_size_MHz": 1.16, "highest_NQR_line_MHz": 0.893}, "S": {"Vzz_1e21_V_per_m2": 1.57, "asymmetry": 0.49, "isotope": "33S", "quadrupole_coupling_size_MHz": 2.63, "highest_NQR_line_MHz": 1.37}}}, "ground_state": {"method": "r²SCAN+rVV10", "program": "dft", "energy_above_hull_meV_per_atom": 142, "magnetic_order": "none"}, "notes_on_the_results": {"notes": ["Among the atoms of N, Vzz lies along 2 different directions.", "By Löwdin's projections, N's p orbital along the axis of Vzz holds 1.26 electrons, and the two across it 1.41 each on average. These counts move charge from anions to cations, so they compare only between sites with like neighbours, and to about 0.03 electron. In our tests an imbalance of under 0.2 electron followed the gradient poorly."]}, "run_times": {"this_property": ["r²SCAN+rVV10 single point with electric field gradients (72 atoms, 72 k-points): 39 s on 16 vCPUs (AMD EPYC).", "r²SCAN+rVV10 single point (72 atoms, 72 k-points): 55 s on 16 vCPUs (AMD EPYC).", "Together these used 25 vCPU-minutes."]}}